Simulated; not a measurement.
{"formula": "Tl2CrPaS4", "space_group": "P2/m", "property": "band gap", "method": {"name": "HSE06, without phonons or spin–orbit coupling", "program": "dft", "known_error": "In our tests HSE06 left no gap in two magnets that are measured to have one of about 1 eV or more."}, "notes": ["The calculation keeps the crystal's symmetry, so it could miss a gap that needs orbitals or charges to order, or atoms to pair.", "The remaining notes are on the crystal's structure and ground state.", "Few compounds of Pa have been made, so a missing competing phase is likelier than usual.", "A partly filled 5f shell has several states in r²SCAN, and a calculation can end in one that is up to 0.1 eV per atom above the lowest, with another gap and another ranking of the magnetic orders.", "r²SCAN puts the filled 5f levels of protactinium too high and the empty ones too low, which can close a gap, and then makes its magnetic order unreliable.", "Without a U, r²SCAN can turn an insulating sulfide or selenide with moments into a metal, as r²SCAN did GaV₄S₈ in our tests, though most such metals had no gap in HSE06 either.", "r²SCAN can give a metal moments that are too large, or that the real one lacks, and can choose the wrong order."], "caution": "The crystal's structure or ground state is in some doubt; see the notes after the results.", "values": {"band_gap_eV": 0.0}, "structure": {"cell": {"a": 6.595, "b": 3.842, "c": 8.83, "beta": 118.84}, "sites": [["Tl", "1a", 0, 0, 0], ["Tl", "1e", 0.5, 0.5, 0], ["Cr", "1c", 0, 0, 0.5], ["Pa", "1h", 0.5, 0.5, 0.5], ["S", "2m", 0.4705, 0, 0.7035], ["S", "2n", 0.0318, 0.5, 0.3235]], "relaxed_in": "r²SCAN", "starting_structure": "a calculated one from the Alexandria database"}, "ground_state": {"method": "r²SCAN", "program": "dft", "energy_above_hull_meV_per_atom": 65, "band_gap_eV": 0.0, "band_gap_with_spin_orbit_eV": 0.0, "magnetic_order": "ferromagnetic", "kind_of_order_is_decided_in_this_method": false}, "notes_on_the_results": {"notes": ["It isn't counted as a half-metal in HSE06: the minority spin has a gap of 1.84 eV, but the Fermi level lies at or beyond its upper edge.", "The remaining notes are on the crystal's structure and ground state.", "The crystal's relaxation moved far from the starting structure.", "The ground state's moments on protactinium are the spins alone, without the orbital moments that spin–orbit coupling brings. The real moments on protactinium, and their order, may be quite different, or they may vanish.", "The magnetic order is undecided, since the lowest states are too close to rank with confidence.", "Spin–orbit coupling takes the ground state's density of states at the Fermi level from 0.27 to 0.32 per eV per atom."]}, "run_times": {"this_property": ["HSE06 single point with band energies, 2 runs (8 atoms, 72 k-points, bands at 11 k-points, spin-polarised): 6.2 to 24 min each on 16 vCPUs (Intel Xeon).", "PBEsol+U single point, 2 runs (8 atoms, 12 k-points, spin-polarised): 9 to 65 s each on 4 vCPUs (Intel Xeon).", "PBEsol+U search for the lowest filling of the orbitals (8 atoms, 12 k-points, spin-polarised, light settings): 1.8 min on 4 vCPUs (Intel Xeon).", "Together these used 8.3 vCPU-hours."]}}